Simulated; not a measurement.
{"fragment": "H", "formula": "H", "covered_by": "Si*, 20 in the cell, or 12.8 a nm²", "face": "CoSi(100)", "about": "Part of a network of reactions for the thermal atomic layer deposition of CoSi on itself. The slab was cut from the crystal at rev-vdW-DF2's lattice (a = 4.419 Å), and is 7.5 Å thick, with its lowest 50% of atoms held and Co and Si outermost. In rev-vdW-DF2 it had the lowest surface energy, by only 1 to 3%, of 29 endings of 6 low-index faces that aren't polar, each in its smallest cell, at chemical potentials midway between those of the film's equilibria with its two neighbouring solids. In rev-vdW-DF2's tests of this slab with Cl, CO and an adatom, a finer k-mesh than the energies' moved an energy of adsorption by up to 0.008 eV (0.5%), a wider cell (where the site was the same) by 0.005 eV (0.3%), and more held layers by 0.01 eV (0.7%), where the percentages are of those energies' mean size. The clean slab has no moment in rev-vdW-DF2, but r²SCAN+rVV10 has a magnetic state that is 20 meV an atom lower, which isn't used.", "method": "Plane-wave PAW DFT in our DFT code. rev-vdW-DF2 made the structures and vibrations, from starts that learned potentials proposed, and r²SCAN+rVV10, optB88-vdW and RPBE are single points on those structures. optB88-vdW is close kin to rev-vdW-DF2, so their agreement shows little. RPBE has no dispersion, so it binds large fragments too weakly, to the slab and to each other. A star marks what is adsorbed. Energies are electronic, with no zero-point energy unless they say so. PET-MAD ran with D3 dispersion. The slab is Co64Si64, with its lowest 64 atoms held, in a cell of 1.56 nm² by 25 Å, with a dipole correction. Its k-mesh is 2×2 shifted for structures and 2×2 shifted for energies, which are extrapolated from a Gaussian smearing of 0.2 eV. Each energy had a search for lower electronic states. rev-vdW-DF2's also tested for a magnet, and the other methods have spin only where it found one. In a bond or a structure the slab's atoms are marked (s) and the layer's (l), and z is from the slab's highest atom under the layer alone. Atoms count as bonded within 1.22 times the sum of their covalent radii plus 0.1 Å, and hollows of different stacking aren't told apart. Wavenumbers are with the slab held still, so by the reduced mass the stretch of a bond to one of its atoms is too low, by up to about half where that atom is much the lighter. The layer is held still too, so the stretch of a heavy atom's bond to one of its light atoms can be several times too low. The layer serves as the surface. Its atoms stay near their places in the lowest arrangement found in which all touch the slab, and none of the slab's moves by over about 1.8 Å. Each energy is taken against that layer alone. Whatever the equation names is added to the whole layer. Whether such a layer would form, or last at a process's temperature, isn't tested here.", "the_layer_alone_in_rev-vdW-DF2": {"copies_by_their_bonds": {"Si to 1 Co and 1 Si": 10, "Si to 2 Co and 2 Si": 4, "Si to 1 Co and 2 Si": 2, "Si to 2 Co and 3 Si": 2, "Si to 1 Si": 2}, "contacts_of_bonding_length_between_copies": {"Si–Si": 28}}, "known_errors": ["Against 9 binding energies of H, O and small molecules on Ru, Rh and Ir, derived from measurements, the mean absolute error was 0.33 eV (29% of the mean size) in rev-vdW-DF2, 0.49 (43%) in r²SCAN+rVV10, 0.33 (29%) in optB88-vdW and 0.29 (25%) in RPBE. In rev-vdW-DF2, all of them were too strong. RPBE's error is mostly that of NH₃ and two alkanes, which it binds too weakly or not at all. In rev-vdW-DF2, 7 differences between them of over 0.2 eV (0.61 on average) were 25% off, and 100% had the right sign. So rev-vdW-DF2 missed our pass mark (0.2 eV and 25%, with differences under 50% off and 85% right in sign). Trends between faces are barely tested. No measured case had a halogen, a precursor or a large ligand, or was on Mo or a compound.", "That check is of clean faces. Among spectators only two values were checked, water's binding among O on Ru and CO's barrier to burning among O on Rh (with 0.44 of a layer, against the measured 0.5), and the mean absolute error was 0.18 eV (20% of the mean size) in rev-vdW-DF2, 0.33 (37%) in r²SCAN+rVV10, 0.18 (21%) in optB88-vdW and 0.27 (30%) in RPBE. These are too few for a pass.", "A lower arrangement may exist. A fragment that is no step's reactant has seldom had such a start.", "Of 161 random states and tops on covered faces, a search twice as long from another seed found one lower by over 0.1 eV for 29 (18%), by 1.12 eV at most, and only a higher one for 25. It found one for 1 of the 2 that had none.", "In 14 random cases with no spin in the narrower cells, VASP's r²SCAN+rVV10 gave the saddles' heights over their two ends within 0.008 eV of this program's on average (1.0% of their mean size), and 0.04 eV at worst."], "search": "The learned potential PET-MAD relaxed 32 starts. Another learned potential relaxed the lowest again, with more starts. DFT relaxed 3 of the proposed structures.", "reaction": "0.5 H2(g) → H*", "its_energy_eV": {"covered": {"rev-vdW-DF2": -0.57, "r²SCAN+rVV10": -0.65, "optB88-vdW": -0.62, "RPBE": -0.53, "range": "0.12 eV, 20% of their mean size (0.08 eV without RPBE)", "signs": "agree"}, "clean": {"rev-vdW-DF2": -0.22, "r²SCAN+rVV10": -0.29, "optB88-vdW": -0.19, "RPBE": -0.12}}, "rise_from_the_clean_face_eV": {"rev-vdW-DF2": -0.35, "r²SCAN+rVV10": -0.36, "optB88-vdW": -0.43, "RPBE": -0.41, "range": "0.08 eV, 21% of their mean size (0.08 eV without RPBE)", "signs": "agree"}, "in_rev-vdW-DF2": {"bonded": "H to 1 Si", "bonded_on_the_clean_face": "H to 1 Co and 1 Si", "bonds_to_the_slab_Å": {"H1–Si(l)": [1.5]}, "bader_charge_e": -0.62, "work_function_eV": {"the_layer_alone": 4.61, "with_it": 4.57}, "wavenumbers_cm-1": "535 572 2046", "structure_Å": "H1 0.00 0.00 4.23; Si(l) 0.05 0.11 2.73"}, "notes": ["Some of the clean face's values are from a cell of another width."], "run_times": ["a search for a fragment's layers with the learned potential PET-MAD (160 atoms): 7,965 s on 16 vCPUs (AMD EPYC).", "anneals by molecular dynamics, and relaxations with a learned potential, and not DFT (148 atoms): 40 s on one shared H100.", "relaxations with a learned potential, and not DFT, 2 runs (148 to 149 atoms): 2 to 6 s each on one shared H100.", "rev-vdW-DF2 relaxation of a slab in our DFT code, 6 runs (148 to 149 atoms): 66 to 351 s each on 16 vCPUs (AMD EPYC, Intel Xeon).", "rev-vdW-DF2 single point on a slab in our DFT code, with a search for lower electronic states, 4 runs (148 to 149 atoms): 224 to 3,405 s each on 16 vCPUs (AMD EPYC, Intel Xeon).", "a search for a fragment's poses with the learned potential PET-MAD (149 atoms): 222 s on 16 vCPUs (Intel Xeon).", "r²SCAN+rVV10 single point on a slab in our DFT code, with a search for lower electronic states, 2 runs (148 to 149 atoms): 434 to 453 s each on 16 vCPUs (Intel Xeon).", "optB88-vdW single point on a slab in our DFT code, with a search for lower electronic states, 2 runs (148 to 149 atoms): 68 to 71 s each on 16 vCPUs (Intel Xeon).", "RPBE single point on a slab in our DFT code, with a search for lower electronic states, 2 runs (148 to 149 atoms): 42 to 52 s each on 16 vCPUs (AMD EPYC, Intel Xeon).", "rev-vdW-DF2 force constants of an adsorbate by finite differences in our DFT code (149 atoms): 236 s on 16 vCPUs (AMD EPYC)."]}